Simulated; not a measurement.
{"formula": "ZrGe", "space_group": "Cmcm", "property": "Bader charges", "method": {"name": "r²SCAN, with Bader's analysis of the density", "program": "our DFT code", "known_error": "In our tests on over 100 crystals, our DFT code's and VASP's mean charges of an element differed by 0.01 e in the median, and by about 0.3 e at most, in perchlorates, where our DFT code's match a calculation with all the electrons."}, "notes": ["A Bader charge is not an oxidation state: in a salt it's usually smaller, and in an alloy it also counts how the atoms share the space.", "Our own script averages the atoms' charges, and gives any maximum of the density on a bond between two like atoms of a non-metal or metalloid to those atoms.", "Electrons between the atoms, as in an electride, count as an atom's unless the density has a maximum there."], "caution": "The crystal's structure or ground state is in some doubt; see the notes after the results.", "values": {"mean_charges_e": {"Zr": 1.34, "Ge": -1.34}, "mean_basin_volumes_Å3": {"Zr": 15.6, "Ge": 21.9}}, "structure": {"cell": {"a": 3.826, "b": 10.145, "c": 3.867}, "sites": [["Zr", "4c", 0, 0.1425, 0.25], ["Ge", "4c", 0, 0.4122, 0.25]], "relaxed_in": "r²SCAN", "starting_structure": "a calculated one from the Alexandria database"}, "ground_state": {"method": "r²SCAN", "program": "our DFT code", "energy_above_hull_meV_per_atom": 12, "magnetic_order": "none"}, "notes_on_the_results": {"notes": ["The remaining notes are on the crystal's structure and ground state.", "The crystal lies 12 meV per atom above another structure of this formula, one from the Materials Project in space group Pnma."]}, "run_times": {"this_property": ["Our DFT code, r²SCAN single point with Bader charges (4 atoms, 2,880 k-points): 25 s on 4 vCPUs (AMD EPYC)."]}}